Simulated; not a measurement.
{"fragment": "SiCl2SiCl3", "formula": "Si2Cl5", "face": "NiSi(010)", "about": "Part of a network of reactions for the thermal atomic layer deposition of NiSi on itself. The slab was cut from the crystal at rev-vdW-DF2's lattice (a = 5.156, b = 3.364, c = 5.600 Å), and is 6.7 Å thick, with its lowest 40% of atoms held and Ni and Si outermost. In rev-vdW-DF2 its surface energy is 16% above that of the lowest face that was tried, (111), at chemical potentials midway between those of the film's equilibria with its two neighbouring solids. In rev-vdW-DF2's tests of this slab with Cl, CO and an adatom, a finer k-mesh than the energies' moved an energy of adsorption by up to 0.01 eV (0.9%), a wider cell (where the site was the same) by 0.05 eV (3.9%), and more held layers by 0.03 eV (2.3%), where the percentages are of those energies' mean size. Large adsorbates in the wide cell also shift the top atoms sideways, by up to 0.5 Å, which those tests don't cover. ", "method": "Plane-wave PAW DFT. rev-vdW-DF2 made the structures and vibrations, from starts that learned potentials proposed, and r²SCAN+rVV10, optB88-vdW and RPBE are single points on those structures. optB88-vdW is close kin to rev-vdW-DF2, so their agreement shows little, and RPBE has no dispersion, so it binds large fragments too weakly. A star marks what is adsorbed. Each fragment is alone in its cell on a clean face, where a film that grows is crowded and rough. Energies are electronic, with no zero-point energy unless they say so. The slab is Ni40Si40, with its lowest 32 atoms held, in a cell of 1.16 nm² by 25 Å, with a dipole correction. Its k-mesh is 2×2 shifted for structures and 3×3 shifted for energies, which are extrapolated from a Gaussian smearing of 0.2 eV. Each energy had a search for lower electronic states. rev-vdW-DF2's also tested for a magnet, and the other methods have spin only where it found one. Free molecules and solids were relaxed in rev-vdW-DF2 too, in cells and meshes of their own, and each method has one cutoff for them and the slab. Atoms count as bonded within 1.22 times the sum of their covalent radii plus 0.1 Å, and hollows of different stacking aren't told apart. Wavenumbers are with the slab held still, so by the reduced mass the stretch of a bond to one of its atoms is too low, by up to about half where that atom is much the lighter.", "search": "The learned potential PET-MAD relaxed 112 starts, which were made by docking it at random sites. It then tried 96 changes to the lowest. Another learned potential relaxed 144 more starts. DFT relaxed 5 of the proposed structures.", "known_errors": ["Against 9 binding energies of H, O and small molecules on Ru, Rh and Ir, derived from measurements, the mean absolute error was 0.33 eV (29% of the mean size) in rev-vdW-DF2, 0.49 (43%) in r²SCAN+rVV10, 0.33 (29%) in optB88-vdW and 0.29 (25%) in RPBE. In rev-vdW-DF2, all of them were too strong. RPBE's error is mostly that of NH₃ and two alkanes, which it binds too weakly or not at all. In rev-vdW-DF2, 7 differences between them of over 0.2 eV (0.61 on average) were 25% off, and 100% had the right sign. So rev-vdW-DF2 missed our pass mark (0.2 eV and 25%, with differences under 50% off and 85% right in sign). Trends between faces are barely tested. No measured case had a halogen, a precursor or a large ligand, or was on Mo or a compound.", "A random 75 early fragments were searched again, about three times as hard and from another seed. In rev-vdW-DF2 that found a state over 0.1 eV lower (3% of a mean formation energy) in 6 of them, by at most 0.8 eV. The larger ones among them had had about 50 to 65 starts on PET-MAD, where later ones have 112."], "first_starts_that_became_something_else_on_PET-MAD": {"SiCl3SiCl* + Cl*": 20, "SiCl2SiCl2* + Cl*": 10, "SiCl2SiCl* + 2 Cl*": 3, "SiCl3* + SiCl2*": 1, "others": 1}, "formation_energy_eV": {"reaction": "5 HCl(g) + 2 SiH4(g) → SiCl2SiCl3* + 6.5 H2(g)", "rev-vdW-DF2": -5.43, "r²SCAN+rVV10": -5.77, "optB88-vdW": -5.58, "RPBE": -3.25, "range": "2.52 eV, 50% of their mean size (0.34 eV without RPBE)", "signs": "agree"}, "in_rev-vdW-DF2": {"bonded": "Si to 1 Si (×2); Cl to 1 Ni (×2)", "bonds_to_the_slab_Å": {"Si2–Si(s)": [2.36], "Si4–Si(s)": [2.39], "Cl6–Ni(s)": [2.29], "Cl7–Ni(s)": [2.33]}, "own_bonds_Å": {"Cl1–Si2": 2.07, "Si2–Cl3": 2.11, "Si2–Si4": 2.36, "Si4–Cl5": 2.07, "Si4–Cl6": 2.41, "Si4–Cl7": 2.37}, "bader_charge_e": -0.73, "bader_charges_e": {"Cl1": -0.72, "Si2": 1.31, "Cl3": -0.71, "Si4": 1.3, "Cl5": -0.71, "Cl6": -0.58, "Cl7": -0.62}, "work_function_eV": {"clean": 5.01, "with_it": 5.53}, "d_band_centre_of_the_bonded_atoms_when_clean_eV": -1.77, "largest_move_of_a_slab_atom_Å": 0.3, "wavenumbers_cm-1": "25 44 59 62 79 88 98 133 135 139 165 194 200 213 234 248 306 391 475 519 568", "poses_and_their_eV_above_it_on_the_structures_mesh": [["Si to 1 Si (×2); Cl to 1 Ni (×2)", 0.0], ["Cl to 1 Ni (×3); Si to 2 Si", 0.15], ["Cl to 1 Ni (×2); Si to 2 Si", 0.16], ["Cl to 1 Ni; Si to 1 Si", 0.18], ["Si to 1 Si", 0.19]], "structure_Å": "Cl1 0.00 0.00 3.52; Si2 1.68 -0.22 2.34; Cl3 2.86 1.47 2.78; Si4 2.72 -2.34 2.36; Cl5 3.19 -3.51 4.00; Cl6 4.88 -1.28 2.37; Cl7 0.52 -3.22 2.26; Si(s) 1.15 -0.05 0.04; Si(s) 3.35 -2.68 0.08; Ni(s) 4.98 -0.95 0.11; Ni(s) -0.24 -3.52 0.07"}, "run_times": ["a search for a fragment's poses with the learned potential PET-MAD (87 atoms): 624 s on 16 vCPUs (AMD EPYC).", "relaxations with a learned potential, and not DFT (87 atoms): 25 s on one shared H100.", "rev-vdW-DF2 relaxation of a slab, 6 runs (80 to 87 atoms): 40 to 340 s each on 16 vCPUs (AMD EPYC, Intel Xeon).", "rev-vdW-DF2 single point on a slab, with a search for lower electronic states, 3 runs (80 to 87 atoms): 38 to 545 s each on 16 vCPUs (AMD EPYC, Intel Xeon).", "r²SCAN+rVV10 single point on a slab, with a search for lower electronic states, 2 runs (80 to 87 atoms): 462 to 477 s each on 16 vCPUs (Intel Xeon).", "optB88-vdW single point on a slab, with a search for lower electronic states, 2 runs (80 to 87 atoms): 35 to 127 s each on 16 vCPUs (AMD EPYC, Intel Xeon).", "RPBE single point on a slab, with a search for lower electronic states, 2 runs (80 to 87 atoms): 28 to 82 s each on 16 vCPUs (AMD EPYC, Intel Xeon).", "rev-vdW-DF2 force constants of an adsorbate by finite differences in the DFT code, 2 runs (87 atoms): 480 to 642 s each on 16 vCPUs (Intel Xeon)."]}